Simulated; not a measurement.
{"formula": "Ca2MnWN4", "space_group": "Pmn2_1", "property": "band gap and magnetic moments under pressure", "method": {"name": "r²SCAN, from cells of slightly less and more volume with the shape and atoms relaxed, at 0 K", "program": "dft", "known_error": "In our tests of r²SCAN on nine mostly stiff crystals without moments, the gap's dE/d ln V was on average 1.0 eV from the measured one and its dE/dP 7 meV per GPa, though a soft crystal's error per GPa can be many times that, and those tests say nothing of a magnet's slopes."}, "notes": ["The slopes leave out spin–orbit coupling, which can change them.", "The remaining notes are on the crystal's structure and ground state.", "r²SCAN can choose the wrong magnetic order, or give one to a crystal that really has none."], "caution": "Some of these results are doubtful; see the notes after them.", "structure": {"cell": {"a": 7.095, "b": 6.337, "c": 5.435}, "sites": [["Ca", "4b", 0.2475, 0.1811, 0], ["Mn", "2a", 0, 0.3327, 0.4887], ["W", "2a", 0, 0.6608, 0.9772], ["N", "2a", 0, 0.3939, 0.119], ["N", "2a", 0, 0.628, 0.6397], ["N", "4b", 0.2266, 0.8079, 0.0504]], "relaxed_in": "r²SCAN", "starting_structure": "a calculated one from the Alexandria database"}, "values": {"gap_slope_with_pressure_meV_per_GPa": -9.7, "gap_slope_with_log_volume_eV": 0.97, "least_direct_gap_slope_with_log_volume_eV": 0.52, "log_moment_slope_with_log_volume": 0.2, "hydrostatic_bulk_modulus_GPa": 99.4}, "ground_state": {"method": "r²SCAN", "program": "dft", "energy_above_hull_meV_per_atom": 21, "band_gap_eV": 2.12, "band_gap_with_spin_orbit_eV": 2.09, "magnetic_order": "antiferromagnetic"}, "notes_on_the_results": {"notes": ["With 2% less and more volume (steps of 0.02 in ln V), and the shape and atoms relaxed, in the same magnetic order, the pressure changes by +2.06 and −1.92 GPa, which is a bulk modulus of 99.4 GPa. Each 1% of volume changes a by 0.26%, b by 0.18% and c by 0.56%.", "The r²SCAN gap changes by −21 meV when squeezed and by +18 meV when stretched, so dE/d ln V is 0.97 eV and dE/dP is −9.7 meV per GPa.", "The least direct gap changes by −12 meV when squeezed and by +9 meV when stretched, so its dE/d ln V is 0.52 eV and its dE/dP is −5.3 meV per GPa.", "The integral of the spin density's size, which is 0.60 μB per atom, changes by −0.42% when squeezed and by +0.39% when stretched, so d ln m/d ln V is 0.20.", "A slope of under 1 eV in the volume is within the method's error, so even its sign is unsure.", "The remaining notes are on the crystal's structure and ground state.", "Without a U, the gap in r²SCAN of a compound with moments on an open d shell can be several times too narrow."]}, "run_times": {"this_property": ["r²SCAN relaxation in a fixed cell, 9 runs (32 atoms, 90 k-points, spin-polarised): from 64 s to 3.4 min (both of those: 5 steps) on 16 vCPUs, summing to 20 min.", "r²SCAN single point with band energies, 3 runs (32 atoms, 90 k-points, bands at 40 k-points, spin-polarised): 54 to 94 s each on 16 vCPUs, summing to 3.9 min.", "Together these used 6.4 vCPU-hours."]}}